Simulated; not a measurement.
{"material": "amorphous SiO₂/largely crystalline HfO₂ with an oxide layer of 75% Al and 25% Zr", "family": "dipole layers between amorphous silica and largely crystalline hafnia", "design": {"dopant": "Al", "codopant": "Zr", "share": 25}, "added_cations_1e14_per_cm2": {"Al": 5.44, "Zr": 1.81}, "method": "Learned potentials made this structure. NEP89 quenched the two films, and PET-MAD relaxed them, and then, with every mass set to 25 u, melted the middle of the stack at 5000 K, held it at 3200 K for 4.5 ps, cooled it to 1400 K in 9 ps and then to 100 K, and relaxed it. r²SCAN at 500 eV (PAW, Γ point, dipole correction) then relaxed it for up to 12 steps, towards 0.12 eV/Å. Atoms tagged 0 stayed where the potentials put them, and those tagged 2 moved as one body. The undoped stacks' and crystalline oxides' values were calculated beforehand in the DFT code, with the same PAW files. A threshold shift is the vacuum step of a blank, which is the same stack with a layer of HfO₂, less this stack's.", "check_against_measurements": "This method missed its check: for six elements, differences between mean shifts were 0.32 V off, where 0.25 was allowed and predicting no change gives 0.44. That supports a large change's direction, and not its size. The other quantities are unchecked. Measured with Al alone, in other stacks: +40 mV for each 10¹⁴/cm² (Suarez-Segovia et al., IEEE Electron Device Letters), and +0.12 V for 0.56 nm of its oxide (Zheng et al., IEEE Transactions on Electron Devices, 2022). No measured shift was compared for Zr.", "limits": "There is no silicon channel, gate metal or fixed charge, and the layer was put at the interface by hand. The potentials have no explicit long-range electrostatics. PET-MAD's energies favour large dipoles more than r²SCAN's do, so it probably exaggerates differences between layers. The slab's free faces can set its gap. The melt's height is fixed by an assumed volume for each oxide, which the added thickness mostly repeats.", "note": "This is one small glass. Its step scatters from glass to glass by 0.6 to 1.2 V, depending on the layer, so only the mean of many is a prediction. A state's shares are as the DFT code divides it among the atoms, and another division would give other shares.", "zero_of_the_shifts": "The blank only adds HfO₂ to HfO₂, which should shift nothing, yet its vacuum step lies 0.26 ± 0.05 V from that of the stack with no layer, for an unknown cause. So the zero of these shifts is unsure by about that much, and those from the blank were mostly more negative than the measured ones.", "threshold_shift_of_all_cells_V": {"mean": 0.137, "standard_error": 0.077, "cells": 126, "mean_from_the_stack_with_no_layer": 0.397}, "r2SCAN": {"vacuum_step_hafnia_less_silica_eV": -1.299, "slab_gap_eV": 4.289, "highest_filled_state_shares": {"O": 0.95, "Si": 0.02, "Hf": 0.0, "Al": 0.02, "Zr": 0.01}, "lowest_empty_state_shares": {"O": 0.39, "Si": 0.0, "Hf": 0.61, "Al": 0.0, "Zr": 0.0}, "threshold_shift_V": 0.525, "largest_force_left_eV_per_angstrom": 0.758, "dopants": {"Al": {"effective_coordination_number": 3.92, "oxygen_bond_angstrom": 1.777, "share_of_its_oxygens_on_Si": 0.38, "share_of_its_oxygens_on_Hf": 0.57}, "Zr": {"effective_coordination_number": 3.93, "oxygen_bond_angstrom": 1.996, "share_of_its_oxygens_on_Si": 0.56, "share_of_its_oxygens_on_Hf": 0.33}}, "Si_O_Si_bridges": 42, "oxygens_on_one_Si": 12, "O_O_bonds": 0}, "structure_from_the_learned_potentials": {"cell_angstrom": [10.5, 10.5, 29.0], "elements": "O O O O O O Si O O O O Si O Si O O O O O O Si Si O O O Si O O Si Si O O Si O O O Si Si O O O Si O Si O Si O O O O O Si Si Si O O Si Si O Si O Si O Si O O O Si O O O Si O O O Hf O O O Hf Hf Hf O O O Hf Hf O O O O O O O O O O O Hf O O Hf O Hf O Hf O O Hf Hf O O Hf O O Hf Hf Hf O O O O O Hf Hf Hf O O O O O O Hf O O O Hf Hf O O Hf Hf O O Al Zr O O Al O Zr O O Al O O O O O O O Al Al O Al", "tags": "100011010110110101000100011010111101001101001011100110001101101100100010121122221211212212122221111112212112212121122112222121111212211211122212111111111111111111111", "positions_angstrom": [[1.433, 3.003, 11.888], [0.661, 9.747, 8.338], [6.392, 0.08, 6.073], [7.056, 6.276, 7.963], [9.545, 1.518, 12.093], [6.608, 4.32, 9.837], [3.548, 4.322, 8.584], [3.724, 9.264, 13.034], [1.014, 5.761, 5.715], [2.076, 6.931, 9.836], [8.724, 6.917, 12.485], [2.032, 4.522, 6.014], [4.234, 7.27, 11.431], [6.779, 9.538, 10.088], [0.21, 8.219, 6.22], [8.796, 2.242, 9.654], [8.786, 9.761, 7.062], [3.946, 5.306, 9.761], [6.623, 9.384, 8.487], [3.448, 2.837, 9.232], [7.683, 5.137, 8.894], [6.896, 8.842, 14.398], [4.848, 4.446, 7.615], [6.923, 8.059, 6.137], [3.56, 4.6, 5.362], [0.52, 6.529, 9.677], [4.844, 3.421, 11.712], [0.083, 6.417, 8.126], [1.576, 10.215, 9.652], [8.781, 2.547, 8.087], [7.573, 8.229, 10.53], [2.582, 5.352, 12.014], [4.848, 8.615, 12.032], [6.169, 8.218, 12.928], [0.452, 0.403, 5.959], [0.831, 1.058, 10.23], [10.4, 6.648, 6.516], [6.131, 1.59, 6.64], [0.433, 5.128, 10.577], [7.572, 1.575, 15.574], [1.228, 3.154, 5.565], [1.119, 4.614, 11.942], [7.602, 1.926, 7.199], [0.953, 1.858, 6.526], [10.18, 7.703, 10.41], [5.069, 4.354, 6.008], [8.553, 5.87, 10.022], [5.324, 9.559, 10.818], [7.343, 2.775, 11.82], [2.431, 1.623, 7.135], [10.278, 2.245, 7.58], [0.672, 1.536, 11.762], [8.264, 1.708, 11.065], [3.51, 1.493, 8.328], [5.62, 2.829, 5.688], [5.017, 1.381, 7.794], [8.73, 7.202, 10.931], [6.32, 4.009, 11.432], [8.871, 6.285, 6.03], [3.198, 6.26, 10.788], [1.812, 9.283, 10.94], [7.275, 6.494, 6.371], [6.545, 5.261, 12.417], [0.561, 3.968, 14.768], [2.263, 4.556, 7.626], [8.531, 4.134, 7.955], [7.548, 0.321, 10.686], [10.399, 9.663, 6.892], [6.222, 5.468, 5.616], [3.064, 0.186, 9.137], [0.44, 4.835, 13.379], [7.186, 9.444, 6.952], [0.127, 0.1, 16.023], [3.987, 10.21, 23.626], [3.978, 6.914, 19.902], [9.194, 7.783, 19.509], [9.224, 2.563, 21.624], [7.484, 7.77, 23.58], [7.489, 10.212, 23.628], [5.735, 3.811, 23.208], [5.744, 2.679, 19.508], [7.486, 1.152, 22.103], [7.646, 9.106, 19.012], [7.464, 1.362, 20.062], [3.985, 2.517, 23.575], [0.549, 0.044, 18.163], [3.99, 6.397, 22.102], [9.237, 0.033, 21.814], [2.286, 6.411, 18.05], [3.984, 4.96, 23.634], [0.132, 9.182, 19.633], [2.23, 2.557, 21.623], [0.49, 4.956, 23.638], [9.232, 7.811, 21.623], [5.739, 0.034, 21.811], [7.475, 3.829, 19.542], [0.986, 8.63, 17.345], [9.2, 6.479, 17.937], [2.248, 2.746, 19.506], [7.52, 6.657, 20.014], [5.797, 6.374, 18.071], [5.739, 9.062, 23.2], [5.732, 2.56, 21.62], [4.015, 5.341, 18.447], [7.485, 4.961, 23.638], [9.309, 2.677, 19.468], [9.148, 0.969, 18.214], [0.48, 2.514, 23.579], [9.234, 3.811, 23.213], [5.861, 7.84, 19.44], [5.738, 5.281, 21.818], [4.011, 1.421, 19.732], [7.486, 6.4, 22.108], [8.167, 9.785, 14.106], [6.114, 1.22, 17.975], [2.24, 9.059, 23.201], [0.49, 6.394, 22.106], [6.094, 2.819, 16.078], [3.96, 4.015, 19.925], [2.246, 7.806, 21.616], [7.479, 2.518, 23.581], [3.994, 7.767, 23.574], [9.238, 5.284, 21.826], [1.971, 7.978, 19.312], [3.986, 1.148, 22.101], [0.427, 5.279, 17.984], [0.441, 6.63, 19.901], [5.056, 9.202, 18.325], [0.564, 1.417, 19.936], [0.495, 7.765, 23.573], [5.459, 3.854, 17.855], [2.238, 5.279, 21.816], [9.237, 9.063, 23.206], [2.586, 3.959, 17.704], [7.308, 4.389, 16.188], [0.488, 10.206, 23.632], [7.578, 5.121, 17.929], [3.996, 0.252, 17.83], [2.524, 9.867, 18.918], [2.235, 0.031, 21.812], [0.486, 1.146, 22.105], [2.236, 3.81, 23.208], [1.313, 8.682, 14.112], [5.739, 7.809, 21.616], [7.528, 0.323, 18.623], [9.195, 0.925, 14.791], [2.106, 3.252, 14.878], [10.045, 2.739, 14.694], [2.658, 2.687, 16.476], [4.148, 1.22, 13.748], [3.804, 3.024, 13.341], [4.192, 1.863, 16.471], [5.694, 9.62, 15.116], [7.246, 6.552, 13.289], [0.507, 4.943, 16.034], [1.94, 1.567, 17.707], [5.026, 3.705, 14.657], [9.347, 3.912, 17.91], [7.261, 7.33, 14.868], [1.332, 0.62, 12.885], [3.056, 9.964, 15.974], [4.15, 10.201, 14.585], [1.376, 9.259, 15.717], [0.63, 3.938, 19.575], [1.879, 9.452, 12.685]]}, "structure_after_r2SCAN": {"cell_angstrom": [10.5, 10.5, 29.0], "elements": "O O O O O O Si O O O O Si O Si O O O O O O Si Si O O O Si O O Si Si O O Si O O O Si Si O O O Si O Si O Si O O O O O Si Si Si O O Si Si O Si O Si O Si O O O Si O O O Si O O O Hf O O O Hf Hf Hf O O O Hf Hf O O O O O O O O O O O Hf O O Hf O Hf O Hf O O Hf Hf O O Hf O O Hf Hf Hf O O O O O Hf Hf Hf O O O O O O Hf O O O Hf Hf O O Hf Hf O O Al Zr O O Al O Zr O O Al O O O O O O O Al Al O Al", "tags": "100011010110110101000100011010111101001101001011100110001101101100100010121122221211212212122221111112212112212121122112222121111212211211122212111111111111111111111", "positions_angstrom": [[1.16, 2.851, 11.784], [0.661, 9.747, 8.338], [6.392, 0.08, 6.073], [7.056, 6.276, 7.963], [9.329, 1.32, 12.046], [6.607, 4.272, 9.763], [3.548, 4.322, 8.584], [3.631, 9.332, 12.906], [1.014, 5.761, 5.715], [2.019, 6.82, 9.869], [8.481, 6.863, 12.668], [2.032, 4.522, 6.014], [3.952, 7.062, 11.761], [6.72, 9.448, 10.098], [0.21, 8.219, 6.22], [8.732, 2.114, 9.631], [8.786, 9.761, 7.062], [3.987, 5.349, 9.724], [6.623, 9.384, 8.487], [3.448, 2.837, 9.232], [7.683, 5.137, 8.894], [6.706, 8.902, 14.366], [4.848, 4.446, 7.615], [6.923, 8.059, 6.137], [3.56, 4.6, 5.362], [0.466, 6.428, 9.67], [4.808, 3.389, 11.457], [0.083, 6.417, 8.126], [1.579, 10.179, 9.615], [8.781, 2.547, 8.087], [7.858, 8.445, 10.614], [2.423, 4.998, 11.809], [4.73, 8.432, 12.072], [6.021, 8.119, 13.002], [0.452, 0.403, 5.959], [0.71, 0.942, 10.18], [10.4, 6.648, 6.516], [6.131, 1.59, 6.64], [0.375, 4.854, 10.169], [7.167, 1.998, 14.943], [1.228, 3.154, 5.565], [0.882, 4.438, 11.621], [7.602, 1.926, 7.199], [0.953, 1.858, 6.526], [10.236, 7.422, 10.712], [5.069, 4.354, 6.008], [8.447, 5.905, 10.085], [5.241, 9.09, 10.686], [7.328, 2.83, 11.799], [2.431, 1.623, 7.135], [10.278, 2.245, 7.58], [0.468, 1.371, 11.696], [8.049, 1.661, 11.002], [3.51, 1.493, 8.328], [5.62, 2.829, 5.688], [5.017, 1.381, 7.794], [8.682, 7.144, 11.128], [6.276, 4.032, 11.357], [8.871, 6.285, 6.03], [3.114, 6.119, 10.803], [1.794, 9.196, 10.848], [7.275, 6.494, 6.371], [6.43, 5.254, 12.357], [0.215, 4.31, 14.333], [2.263, 4.556, 7.626], [8.531, 4.134, 7.955], [7.08, 0.424, 10.69], [10.399, 9.663, 6.892], [6.222, 5.468, 5.616], [3.064, 0.186, 9.137], [-0.01, 4.945, 12.837], [7.186, 9.444, 6.952], [-0.134, 0.511, 15.572], [3.696, 11.025, 22.98], [3.704, 7.67, 19.247], [8.928, 8.575, 18.838], [8.932, 3.379, 20.978], [7.192, 8.585, 22.934], [7.198, 11.028, 22.982], [5.443, 4.626, 22.562], [5.509, 3.531, 18.85], [7.194, 1.968, 21.457], [7.416, 9.884, 18.299], [7.189, 2.179, 19.409], [3.693, 3.332, 22.929], [0.233, 0.754, 17.677], [3.698, 7.213, 21.456], [8.945, 0.849, 21.168], [2.004, 7.066, 17.434], [3.692, 5.776, 22.988], [-0.203, 10.001, 19.17], [1.938, 3.372, 20.977], [0.198, 5.772, 22.992], [8.94, 8.626, 20.977], [5.447, 0.85, 21.165], [7.17, 4.696, 18.784], [0.57, 9.126, 16.999], [8.869, 7.224, 17.272], [1.95, 3.543, 18.862], [7.266, 7.498, 19.409], [5.526, 7.152, 17.411], [5.447, 9.878, 22.554], [5.441, 3.376, 20.974], [3.766, 6.092, 17.75], [7.193, 5.777, 22.992], [8.976, 3.518, 18.769], [8.86, 1.774, 17.551], [0.188, 3.33, 22.933], [8.942, 4.627, 22.567], [5.617, 8.572, 18.828], [5.446, 6.097, 21.172], [3.707, 2.226, 19.118], [7.195, 7.216, 21.462], [7.936, 9.894, 14.068], [5.891, 2.079, 17.348], [1.948, 9.874, 22.555], [0.199, 7.21, 21.46], [5.777, 3.336, 15.46], [3.759, 4.807, 19.247], [1.954, 8.622, 20.97], [7.187, 3.334, 22.935], [3.702, 8.583, 22.928], [8.946, 6.1, 21.18], [1.701, 8.642, 18.764], [3.694, 1.964, 21.455], [0.076, 6.088, 17.289], [0.131, 7.378, 19.273], [4.863, 10.119, 17.967], [0.253, 2.24, 19.308], [0.203, 8.581, 22.927], [5.288, 4.645, 17.06], [1.946, 6.094, 21.17], [8.946, 9.879, 22.56], [2.447, 4.614, 17.066], [7.019, 5.024, 15.135], [0.196, 11.021, 22.986], [7.252, 5.915, 16.922], [3.634, 0.962, 17.379], [2.17, 10.559, 18.378], [1.943, 0.846, 21.166], [0.194, 1.962, 21.459], [1.944, 4.626, 22.562], [1.168, 8.638, 13.985], [5.447, 8.625, 20.97], [7.252, 1.105, 17.98], [8.847, 1.242, 14.378], [1.753, 3.632, 14.359], [9.713, 3.074, 14.461], [2.429, 3.304, 15.922], [4.04, 1.401, 13.412], [3.489, 3.148, 12.874], [3.909, 2.408, 15.941], [5.457, 9.727, 14.965], [7.116, 6.278, 13.611], [0.246, 5.491, 15.408], [1.634, 2.269, 17.153], [4.53, 4.133, 14.15], [8.959, 4.684, 17.138], [7.112, 7.462, 15.039], [1.19, 0.515, 12.807], [2.772, 10.383, 15.623], [4.002, 10.433, 14.334], [1.093, 9.641, 15.378], [0.298, 4.718, 18.806], [1.797, 9.363, 12.578]]}, "run_times": ["melt and quench of 2 cells with the learned potential PET-MAD, 64 runs (165 atoms): 2,112 to 6,407 s each on 4 vCPUs (AMD EPYC, Intel Xeon).", "r²SCAN relaxation, 128 runs (165 atoms): 99 to 1,020 s each on 16 vCPUs (AMD EPYC, Intel Xeon).", "HSE06 single point, 3 runs (165 atoms): 383 to 416 s each on 16 vCPUs (AMD EPYC)."]}